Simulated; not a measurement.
{"series": "A free film of antipolar orthorhombic (Pbca) HfO2 with (011) faces, 8 layers of cations thick, at its crystal's own lattice, with both faces ended alike", "what_changes": "the ending", "about": "These values are gathered from the members' own records, and the series may have further members that aren't given here. A pair of members is compared in the methods that have both. The methods disagree on it if two put it in opposite orders, each by more than any stated margin, and it's otherwise too close to tell if one is within that margin. Signs are counted likewise. A percentage is null where the mean size is within the margin. Agreement between methods doesn't show that they're right.", "quantities": [{"quantity": "the film's gap, in eV", "methods_and_checks": [{"for": ["bare"], "about": "Single points, in VASP unless another code is named, on r²SCAN+rVV10 structures that the learned potential PET-MAD searched, at 0 K with static nuclei. One-shot HSE06 is HSE06's energy and levels on r²SCAN+rVV10's orbitals, without self-consistency. The crystals' ionisation energies in HSE06, one-shot or self-consistent, against 9 from photoemission on oxides and GaN: 7% off on average (our mark is 10%), and 3 are too large in size; the changes between them are 71% off (mark 50%), and 24 of 27 go the right way. This missed our marks. A search with twice the effort, from another seed, found a lower form, by over 0.02 J/m², in 0 of 40 bare films that keep their phase. The largest gain was 0.00 J/m², or 0% of their mean surface energy. The records give the forms so found, but a film with no such start may have missed as much. One-shot gaps are wider than self-consistent ones by 10% in TiO2, 32% in CeO2, and within 5% of them in our other compounds that had both."}, {"for": ["3 × (H2O taken up) on each face", "6 × (H2O taken up) on each face"], "about": "Single points, in VASP unless another code is named, on r²SCAN+rVV10 structures that the learned potential PET-MAD searched, at 0 K with static nuclei. One-shot HSE06 is HSE06's energy and levels on r²SCAN+rVV10's orbitals, without self-consistency. The crystals' ionisation energies in HSE06, one-shot or self-consistent, against 9 from photoemission on oxides and GaN: 7% off on average (our mark is 10%), and 3 are too large in size; the changes between them are 71% off (mark 50%), and 24 of 27 go the right way. This missed our marks. A search with twice the effort, from another seed, found a lower form, by over 0.02 J/m², in 3 of 34 films with an ending or moved ions that keep their phase. The largest gain was 0.09 J/m², or 8% of their mean surface energy. The records give the forms so found, but a film with no such start may have missed as much. With hydrogen on the faces, the levels depend on which of several nearly tied arrangements is lowest. In 33 of our first 94 watered films with several forms, those within 0.1 eV of each other differed by over 0.5 eV in the vacuum's step, and by up to 1.9 eV, or 30% of an ionisation energy. One-shot gaps are wider than self-consistent ones by 10% in TiO2, 32% in CeO2, and within 5% of them in our other compounds that had both."}], "members": [{"member": "bare", "note": "It was cut through a plane of cations, which left at least one face grooved or stepped, with its outer plane only partly filled. Its layers here are equal groups of cations in order of their heights as cut, and one may span two planes.", "r²SCAN+rVV10": 4.18, "one-shot HSE06": 5.41}, {"member": "3 × (H2O taken up) on each face", "note": "The bare film that its change counts from lies on another cut of the crystal, so that change includes rearranging the film from one cut to the other.", "r²SCAN+rVV10": 4.8, "one-shot HSE06": 6.05}, {"member": "6 × (H2O taken up) on each face", "note": "It was cut through a plane of cations, which left at least one face grooved or stepped, with its outer plane only partly filled. Its layers here are equal groups of cations in order of their heights as cut, and one may span two planes.", "r²SCAN+rVV10": 4.92, "one-shot HSE06": 5.78}], "agreement": {"margin": 0.05, "one-shot HSE06 against r²SCAN+rVV10": {"on_each_member's_sign": {"agree": 3, "disagree": 0}, "on_each_pair's_order": {"agree": 2, "disagree": 1}, "mean_difference": 1.11, "mean_absolute_difference_as_percent_of_the_mean_size": 24.0, "mean_absolute_difference_in_changes_between_members_as_percent_of_their_mean_size": 52.7}}}, {"quantity": "the crystal's ionisation energy through the film's faces, as their mean, in eV", "methods_and_checks": [{"for": ["bare"], "about": "Single points, in VASP unless another code is named, on r²SCAN+rVV10 structures that the learned potential PET-MAD searched, at 0 K with static nuclei. One-shot HSE06 is HSE06's energy and levels on r²SCAN+rVV10's orbitals, without self-consistency. The crystals' ionisation energies in HSE06, one-shot or self-consistent, against 9 from photoemission on oxides and GaN: 7% off on average (our mark is 10%), and 3 are too large in size; the changes between them are 71% off (mark 50%), and 24 of 27 go the right way. This missed our marks. A search with twice the effort, from another seed, found a lower form, by over 0.02 J/m², in 0 of 40 bare films that keep their phase. The largest gain was 0.00 J/m², or 0% of their mean surface energy. The records give the forms so found, but a film with no such start may have missed as much. One-shot gaps are wider than self-consistent ones by 10% in TiO2, 32% in CeO2, and within 5% of them in our other compounds that had both."}, {"for": ["3 × (H2O taken up) on each face", "6 × (H2O taken up) on each face"], "about": "Single points, in VASP unless another code is named, on r²SCAN+rVV10 structures that the learned potential PET-MAD searched, at 0 K with static nuclei. One-shot HSE06 is HSE06's energy and levels on r²SCAN+rVV10's orbitals, without self-consistency. The crystals' ionisation energies in HSE06, one-shot or self-consistent, against 9 from photoemission on oxides and GaN: 7% off on average (our mark is 10%), and 3 are too large in size; the changes between them are 71% off (mark 50%), and 24 of 27 go the right way. This missed our marks. A search with twice the effort, from another seed, found a lower form, by over 0.02 J/m², in 3 of 34 films with an ending or moved ions that keep their phase. The largest gain was 0.09 J/m², or 8% of their mean surface energy. The records give the forms so found, but a film with no such start may have missed as much. With hydrogen on the faces, the levels depend on which of several nearly tied arrangements is lowest. In 33 of our first 94 watered films with several forms, those within 0.1 eV of each other differed by over 0.5 eV in the vacuum's step, and by up to 1.9 eV, or 30% of an ionisation energy. One-shot gaps are wider than self-consistent ones by 10% in TiO2, 32% in CeO2, and within 5% of them in our other compounds that had both."}], "members": [{"member": "bare", "note": "It was cut through a plane of cations, which left at least one face grooved or stepped, with its outer plane only partly filled. Its layers here are equal groups of cations in order of their heights as cut, and one may span two planes.", "r²SCAN+rVV10": 7.27, "one-shot HSE06": 8.02}, {"member": "3 × (H2O taken up) on each face", "note": "The bare film that its change counts from lies on another cut of the crystal, so that change includes rearranging the film from one cut to the other.", "r²SCAN+rVV10": 6.89, "one-shot HSE06": 7.65}, {"member": "6 × (H2O taken up) on each face", "note": "It was cut through a plane of cations, which left at least one face grooved or stepped, with its outer plane only partly filled. Its layers here are equal groups of cations in order of their heights as cut, and one may span two planes.", "r²SCAN+rVV10": 5.65, "one-shot HSE06": 6.41}], "agreement": {"margin": 0.05, "one-shot HSE06 against r²SCAN+rVV10": {"on_each_member's_sign": {"agree": 3, "disagree": 0}, "on_each_pair's_order": {"agree": 3, "disagree": 0}, "mean_difference": 0.757, "mean_absolute_difference_as_percent_of_the_mean_size": 11.5, "mean_absolute_difference_in_changes_between_members_as_percent_of_their_mean_size": 0.6}}}, {"quantity": "the mean surface stress, in N/m", "methods_and_checks": [{"for": ["bare"], "about": "Single points, in VASP unless another code is named, on r²SCAN+rVV10 structures that the learned potential PET-MAD searched, at 0 K with static nuclei. One-shot HSE06 is HSE06's energy and levels on r²SCAN+rVV10's orbitals, without self-consistency. It hasn't been checked against measurements. A search with twice the effort, from another seed, found a lower form, by over 0.02 J/m², in 0 of 40 bare films that keep their phase. The largest gain was 0.00 J/m², or 0% of their mean surface energy. The records give the forms so found, but a film with no such start may have missed as much."}, {"for": ["3 × (H2O taken up) on each face", "6 × (H2O taken up) on each face"], "about": "Single points, in VASP unless another code is named, on r²SCAN+rVV10 structures that the learned potential PET-MAD searched, at 0 K with static nuclei. One-shot HSE06 is HSE06's energy and levels on r²SCAN+rVV10's orbitals, without self-consistency. It hasn't been checked against measurements. A search with twice the effort, from another seed, found a lower form, by over 0.02 J/m², in 3 of 34 films with an ending or moved ions that keep their phase. The largest gain was 0.09 J/m², or 8% of their mean surface energy. The records give the forms so found, but a film with no such start may have missed as much."}], "members": [{"member": "bare", "note": "It was cut through a plane of cations, which left at least one face grooved or stepped, with its outer plane only partly filled. Its layers here are equal groups of cations in order of their heights as cut, and one may span two planes.", "r²SCAN+rVV10": 1.73}, {"member": "3 × (H2O taken up) on each face", "note": "The bare film that its change counts from lies on another cut of the crystal, so that change includes rearranging the film from one cut to the other.", "r²SCAN+rVV10": 0.77}, {"member": "6 × (H2O taken up) on each face", "note": "It was cut through a plane of cations, which left at least one face grooved or stepped, with its outer plane only partly filled. Its layers here are equal groups of cations in order of their heights as cut, and one may span two planes.", "r²SCAN+rVV10": 0.6}]}, {"quantity": "the mean surface energy of its two faces, against free H2O at 0 K, in J/m²", "methods_and_checks": ["Single points, in VASP unless another code is named, on r²SCAN+rVV10 structures that the learned potential PET-MAD searched, at 0 K with static nuclei. One-shot HSE06 is HSE06's energy and levels on r²SCAN+rVV10's orbitals, without self-consistency. r²SCAN+rVV10's adsorption energies of water, with no vibrations, against 10 heats measured on oxides' powders: 39% off on average (our mark is 25%), and 10 are too large in size; the changes between them are 59% off (mark 50%), and 26 of 33 go the right way. This missed our marks. r²SCAN+rVV10's adsorption energies of water and ammonia, with no vibrations, against 6 from thermal desorption off single faces of TiO2 and MgO: 24% off on average (our mark is 25%), and 5 are too large in size; the changes between them are 40% off (mark 50%), and 6 of 6 go the right way. This met our marks. r²SCAN+rVV10's surface energies with water, against 7 measured on powders: 62% off on average (our mark is 25%), and 0 are too large in size; the changes between them are 92% off (mark 50%), and 13 of 17 go the right way. This missed our marks. A search with twice the effort, from another seed, found a lower form, by over 0.02 J/m², in 3 of 34 films with an ending or moved ions that keep their phase. The largest gain was 0.09 J/m², or 8% of their mean surface energy. The records give the forms so found, but a film with no such start may have missed as much."], "members": [{"member": "3 × (H2O taken up) on each face", "note": "The bare film that its change counts from lies on another cut of the crystal, so that change includes rearranging the film from one cut to the other.", "r²SCAN+rVV10": 0.714, "r²SCAN": 0.539, "PBEsol": 0.504, "LDA": 0.514, "one-shot HSE06": 0.49}, {"member": "6 × (H2O taken up) on each face", "note": "It was cut through a plane of cations, which left at least one face grooved or stepped, with its outer plane only partly filled. Its layers here are equal groups of cations in order of their heights as cut, and one may span two planes.", "r²SCAN+rVV10": -0.094, "r²SCAN": -0.172, "PBEsol": -0.235, "LDA": -0.503, "one-shot HSE06": -0.082}], "agreement": {"margin": 0.02, "all methods": {"on_each_member's_sign": {"agree": 2, "disagree": 0}, "on_each_pair's_order": {"agree": 1, "disagree": 0}}, "r²SCAN against r²SCAN+rVV10": {"on_each_member's_sign": {"agree": 2, "disagree": 0}, "on_each_pair's_order": {"agree": 1, "disagree": 0}, "mean_difference": -0.126, "mean_absolute_difference_as_percent_of_the_mean_size": 31.3, "mean_absolute_difference_in_changes_between_members_as_percent_of_their_mean_size": 12.0}, "PBEsol against r²SCAN+rVV10": {"on_each_member's_sign": {"agree": 2, "disagree": 0}, "on_each_pair's_order": {"agree": 1, "disagree": 0}, "mean_difference": -0.175, "mean_absolute_difference_as_percent_of_the_mean_size": 43.4, "mean_absolute_difference_in_changes_between_members_as_percent_of_their_mean_size": 8.5}, "LDA against r²SCAN+rVV10": {"on_each_member's_sign": {"agree": 2, "disagree": 0}, "on_each_pair's_order": {"agree": 1, "disagree": 0}, "mean_difference": -0.304, "mean_absolute_difference_as_percent_of_the_mean_size": 75.4, "mean_absolute_difference_in_changes_between_members_as_percent_of_their_mean_size": 25.9}, "one-shot HSE06 against r²SCAN+rVV10": {"on_each_member's_sign": {"agree": 2, "disagree": 0}, "on_each_pair's_order": {"agree": 1, "disagree": 0}, "mean_difference": -0.106, "mean_absolute_difference_as_percent_of_the_mean_size": 29.2, "mean_absolute_difference_in_changes_between_members_as_percent_of_their_mean_size": 29.2}}}, {"quantity": "the film's energy over the compound's usual crystal, against free H2O at 0 K, in meV per cation", "methods_and_checks": ["Single points, in VASP unless another code is named, on r²SCAN+rVV10 structures that the learned potential PET-MAD searched, at 0 K with static nuclei. One-shot HSE06 is HSE06's energy and levels on r²SCAN+rVV10's orbitals, without self-consistency. r²SCAN+rVV10's adsorption energies of water, with no vibrations, against 10 heats measured on oxides' powders: 39% off on average (our mark is 25%), and 10 are too large in size; the changes between them are 59% off (mark 50%), and 26 of 33 go the right way. This missed our marks. r²SCAN+rVV10's adsorption energies of water and ammonia, with no vibrations, against 6 from thermal desorption off single faces of TiO2 and MgO: 24% off on average (our mark is 25%), and 5 are too large in size; the changes between them are 40% off (mark 50%), and 6 of 6 go the right way. This met our marks. r²SCAN+rVV10's surface energies with water, against 7 measured on powders: 62% off on average (our mark is 25%), and 0 are too large in size; the changes between them are 92% off (mark 50%), and 13 of 17 go the right way. This missed our marks. A search with twice the effort, from another seed, found a lower form, by over 0.02 J/m², in 3 of 34 films with an ending or moved ions that keep their phase. The largest gain was 0.09 J/m², or 8% of their mean surface energy. The records give the forms so found, but a film with no such start may have missed as much."], "members": [{"member": "3 × (H2O taken up) on each face", "note": "The bare film that its change counts from lies on another cut of the crystal, so that change includes rearranging the film from one cut to the other.", "r²SCAN+rVV10": 225.5, "r²SCAN": 196.4, "PBEsol": 184.6, "LDA": 173.9, "one-shot HSE06": 195.3}, {"member": "6 × (H2O taken up) on each face", "note": "It was cut through a plane of cations, which left at least one face grooved or stepped, with its outer plane only partly filled. Its layers here are equal groups of cations in order of their heights as cut, and one may span two planes.", "r²SCAN+rVV10": -2.7, "r²SCAN": -4.5, "PBEsol": -23.9, "LDA": -113.2, "one-shot HSE06": 33.9}], "agreement": {"margin": 3.0, "all methods": {"on_each_member's_sign": {"agree": 1, "disagree": 1}, "on_each_pair's_order": {"agree": 1, "disagree": 0}}, "r²SCAN against r²SCAN+rVV10": {"on_each_member's_sign": {"agree": 1, "disagree": 0, "too_close_to_tell": 1}, "on_each_pair's_order": {"agree": 1, "disagree": 0}, "mean_difference": -15.4, "mean_absolute_difference_as_percent_of_the_mean_size": 13.5, "mean_absolute_difference_in_changes_between_members_as_percent_of_their_mean_size": 12.0}, "PBEsol against r²SCAN+rVV10": {"on_each_member's_sign": {"agree": 1, "disagree": 0, "too_close_to_tell": 1}, "on_each_pair's_order": {"agree": 1, "disagree": 0}, "mean_difference": -31.1, "mean_absolute_difference_as_percent_of_the_mean_size": 27.2, "mean_absolute_difference_in_changes_between_members_as_percent_of_their_mean_size": 8.6}, "LDA against r²SCAN+rVV10": {"on_each_member's_sign": {"agree": 1, "disagree": 0, "too_close_to_tell": 1}, "on_each_pair's_order": {"agree": 1, "disagree": 0}, "mean_difference": -81.0, "mean_absolute_difference_as_percent_of_the_mean_size": 71.0, "mean_absolute_difference_in_changes_between_members_as_percent_of_their_mean_size": 25.8}, "one-shot HSE06 against r²SCAN+rVV10": {"on_each_member's_sign": {"agree": 1, "disagree": 0, "too_close_to_tell": 1}, "on_each_pair's_order": {"agree": 1, "disagree": 0}, "mean_difference": 3.2, "mean_absolute_difference_as_percent_of_the_mean_size": 29.3, "mean_absolute_difference_in_changes_between_members_as_percent_of_their_mean_size": 29.3}}}, {"quantity": "the energy of the change from the bare film, against free H2O at 0 K, in eV for each (H2O taken up)", "methods_and_checks": ["Single points, in VASP unless another code is named, on r²SCAN+rVV10 structures that the learned potential PET-MAD searched, at 0 K with static nuclei. One-shot HSE06 is HSE06's energy and levels on r²SCAN+rVV10's orbitals, without self-consistency. r²SCAN+rVV10's adsorption energies of water, with no vibrations, against 10 heats measured on oxides' powders: 39% off on average (our mark is 25%), and 10 are too large in size; the changes between them are 59% off (mark 50%), and 26 of 33 go the right way. This missed our marks. r²SCAN+rVV10's adsorption energies of water and ammonia, with no vibrations, against 6 from thermal desorption off single faces of TiO2 and MgO: 24% off on average (our mark is 25%), and 5 are too large in size; the changes between them are 40% off (mark 50%), and 6 of 6 go the right way. This met our marks. r²SCAN+rVV10's surface energies with water, against 7 measured on powders: 62% off on average (our mark is 25%), and 0 are too large in size; the changes between them are 92% off (mark 50%), and 13 of 17 go the right way. This missed our marks. A search with twice the effort, from another seed, found a lower form, by over 0.02 J/m², in 3 of 34 films with an ending or moved ions that keep their phase. The largest gain was 0.09 J/m², or 8% of their mean surface energy. The records give the forms so found, but a film with no such start may have missed as much."], "members": [{"member": "3 × (H2O taken up) on each face", "note": "The bare film that its change counts from lies on another cut of the crystal, so that change includes rearranging the film from one cut to the other.", "r²SCAN+rVV10": -1.941, "r²SCAN": -1.77, "PBEsol": -1.652, "LDA": -2.031, "one-shot HSE06": -1.584}, {"member": "6 × (H2O taken up) on each face", "note": "It was cut through a plane of cations, which left at least one face grooved or stepped, with its outer plane only partly filled. Its layers here are equal groups of cations in order of their heights as cut, and one may span two planes.", "r²SCAN+rVV10": -1.579, "r²SCAN": -1.421, "PBEsol": -1.382, "LDA": -1.781, "one-shot HSE06": -1.222}], "agreement": {"margin": 0.03, "all methods": {"on_each_member's_sign": {"agree": 2, "disagree": 0}, "on_each_pair's_order": {"agree": 1, "disagree": 0}}, "r²SCAN against r²SCAN+rVV10": {"on_each_member's_sign": {"agree": 2, "disagree": 0}, "on_each_pair's_order": {"agree": 1, "disagree": 0}, "mean_difference": 0.164, "mean_absolute_difference_as_percent_of_the_mean_size": 9.3, "mean_absolute_difference_in_changes_between_members_as_percent_of_their_mean_size": 3.6}, "PBEsol against r²SCAN+rVV10": {"on_each_member's_sign": {"agree": 2, "disagree": 0}, "on_each_pair's_order": {"agree": 1, "disagree": 0}, "mean_difference": 0.243, "mean_absolute_difference_as_percent_of_the_mean_size": 13.8, "mean_absolute_difference_in_changes_between_members_as_percent_of_their_mean_size": 25.4}, "LDA against r²SCAN+rVV10": {"on_each_member's_sign": {"agree": 2, "disagree": 0}, "on_each_pair's_order": {"agree": 1, "disagree": 0}, "mean_difference": -0.146, "mean_absolute_difference_as_percent_of_the_mean_size": 8.3, "mean_absolute_difference_in_changes_between_members_as_percent_of_their_mean_size": 30.9}, "one-shot HSE06 against r²SCAN+rVV10": {"on_each_member's_sign": {"agree": 2, "disagree": 0}, "on_each_pair's_order": {"agree": 1, "disagree": 0}, "mean_difference": 0.357, "mean_absolute_difference_as_percent_of_the_mean_size": 20.3, "mean_absolute_difference_in_changes_between_members_as_percent_of_their_mean_size": 0.0}}}]}